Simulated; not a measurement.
{"formula": "CrZr3Te8", "space_group": "R-3m", "property": "band gap", "method": {"name": "HSE06, without phonons or spin–orbit coupling", "program": "dft", "known_error": "In our tests HSE06 left no gap in two magnets that are measured to have one of about 1 eV or more."}, "notes": ["The calculation keeps the crystal's symmetry, so it could miss a gap that needs orbitals or charges to order, or atoms to pair.", "The remaining notes are on the crystal's structure and ground state.", "r²SCAN+rVV10 can give a metal moments that are too large, or that the real one lacks, and can choose the wrong order."], "structure": {"cell": {"a": 7.837, "c": 20.821}, "sites": [["Cr", "3a", 0, 0, 0], ["Zr", "9e", 0.5, 0, 0], ["Te", "6c", 0, 0, 0.2468], ["Te", "18h", 0.1601, 0.8399, 0.0836]], "relaxed_in": "r²SCAN+rVV10", "starting_structure": "a guess, made by putting other elements into a known structure and scaling its cell"}, "values": {"band_gap_eV": 0.0}, "ground_state": {"method": "r²SCAN+rVV10", "program": "dft", "energy_above_hull_meV_per_atom": 43, "band_gap_eV": 0.0, "band_gap_with_spin_orbit_eV": 0.0, "magnetic_order": "antiferromagnetic"}, "notes_on_the_results": {"notes": ["The remaining notes are on the crystal's structure and ground state.", "The crystal's relaxation began in space group C2/m with 12 atoms in the primitive cell, and ended within 0.03 Å of the higher symmetry of space group R-3m."]}, "run_times": {"this_property": ["HSE06 single point with band energies, 2 runs (24 atoms, 18 k-points, bands at 12 k-points, spin-polarised): 2.4 to 5.0 min each on 32 vCPUs.", "PBEsol+U single point, 6 runs (24 atoms, 6 k-points, spin-polarised): 25 to 40 s each on 4 vCPUs (Intel Xeon), summing to 3.2 min.", "PBEsol+U search for the lowest filling of the orbitals (24 atoms, 6 k-points, spin-polarised, light settings): 33 s on 4 vCPUs (Intel Xeon).", "Together these used 4.2 vCPU-hours."]}}